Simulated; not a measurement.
{"formula": "NaMnInF6", "space_group": "P4_2nm", "property": "effective masses", "method": {"name": "r²SCAN+U without spin–orbit coupling or phonons, as the bare bands' conductivity masses, averaged over each edge's carriers at 300 K", "program": "The DFT code and BoltzTraP2 26.3.1"}, "notes": ["A carrier's mass is the harmonic mean over directions.", "The distance to the next band is the least at one k-point, among the states within 0.1 eV of the edge.", "The masses are averaged over magnetic domains.", "Spin–orbit coupling on its heavy atoms can change the masses markedly.", "The moments are held in their order, which a real crystal may have lost at 300 K. Another order, even of nearly the same energy, can halve or double a heavy mass.", "Values are capped at 50 mₑ. A heavier mass is only rough, and the interpolation's noise can make it far too light.", "These masses can depend strongly on the U, and with the same U two codes differed by a quarter in one of our tests. Real carriers in such a crystal may hop as small polarons, which are left out.", "The remaining notes are on the crystal's structure and ground state.", "In our tests on five chlorides and bromides, the gap in r²SCAN with a U was up to 1.5 eV too narrow. We have tested no fluoride, whose gap may be several eV too narrow.", "r²SCAN+U can choose the wrong magnetic order, or give one to a crystal that really has none."], "caution": "Some of these results are doubtful; see the notes after them.", "structure": {"cell": {"a": 4.98, "c": 10.022}, "sites": [["Na", "2a", 0, 0, 0], ["Mn", "2a", 0, 0, 0.3319], ["In", "2a", 0, 0, 0.6665], ["F", "4c", 0.1844, 0.1844, 0.5029], ["F", "4c", 0.2009, 0.2009, 0.8194], ["F", "4c", 0.2045, 0.2045, 0.1758]], "relaxed_in": "r²SCAN+U (U = 1.7 eV on Mn)", "starting_structure": "a calculated one from the Alexandria database"}, "values": {"electron_mass_mₑ": 0.58, "electron_masses_by_direction_mₑ": {"in the ab plane": 0.6, "along c": 0.56}, "electron_density_of_states_mass_mₑ": 0.58, "effective_density_of_conduction_states_at_300_K_per_cm3": 1.1e+19, "distance_to_the_next_conduction_band_of_its_spin_eV": 1.18, "hole_mass_mₑ": 30, "hole_masses_by_direction_mₑ": {"in the ab plane": 21, "along c": "over 50"}, "hole_density_of_states_mass_mₑ": 21, "effective_density_of_valence_states_at_300_K_per_cm3": 2.3e+21, "distance_to_the_next_valence_band_of_its_spin_eV": 0.0}, "ground_state": {"method": "r²SCAN+U", "program": "dft", "energy_above_hull_meV_per_atom": 0, "magnetic_order": "antiferromagnetic", "kind_of_order_is_decided_in_this_method": false}, "notes_on_the_results": {"notes": ["Holes: 20.8 mₑ in the ab plane and 200 along c, with a harmonic mean of 29.7. Their density-of-states mass, with all bands and valleys, is 20.6 mₑ. At the edge's own wavevector, the next band of its spin lies 0.02 eV lower. Among the states within 0.1 eV of the edge, that vertical distance falls to zero.", "The magnetic cell is twice as large as the crystal's primitive cell. That folds the bands, so the next band can be the same one, brought from another wavevector.", "The remaining notes are on the crystal's structure and ground state.", "The magnetic order is undecided, since the lowest states are too close to rank with confidence.", "The gap depends on the order: in r²SCAN+U and on the same k-points, another state, with a net moment of 5.0 μB per formula unit, has a gap that is 0.23 eV narrower."], "on_the_method": {"known_error": "We have no test on magnets or on bands as narrow as its holes', whose masses depend strongly on the functional and the U, and whose real carriers often hop as small polarons."}}, "run_times": {"this_property": ["r²SCAN+U single point with band energies, 6 runs (36 atoms, 96 k-points, spin-polarised): from 83 s (bands at 1 k-point) to 11 min (bands at 320 k-points) on 16 vCPUs, summing to 33 min.", "BoltzTraP2, band interpolation and Boltzmann transport (36 atoms, 10 bands, 307 irreducible k-points): 6 s on 4 vCPUs (AMD EPYC).", "Together these used 8.7 vCPU-hours."]}}